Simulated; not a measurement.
{"formula": "Ba2MgB2S6", "space_group": "C2/m", "property": "surface energy and band edges", "of": {"face": "(1 0 0)", "termination": "S, with Ba at 0.20 Å beneath it as cut"}, "method": {"name": "r²SCAN on a slab, with HSE06 for the band edges that are marked so", "program": "dft", "known_error": "In our tests on ten faces, ionisation energies were on average 0.4 eV off in HSE06 and 0.8 in r²SCAN, and up to 1.1 and 1.7 too low (MgO), and seven faces' affinities 0.3 and 0.4 eV off on average, and up to 0.9 and 1.2; the surface energy is untested."}, "notes": ["The band edges are the crystal's own, and leave out the face's states in the gap.", "The cut breaks 12.1 Ba–S (3.25 Å) and 4.0 Mg–S (2.75 Å) bonds per nm², for the two new faces together.", "The slab is bare and stoichiometric. A learned potential (PET-OMat) chose its cut and starting positions, from which r²SCAN relaxed it, with its middle held. A reconstruction may have been missed.", "The remaining notes are on the crystal's structure and ground state.", "The gap in r²SCAN is typically 20 to 30% too narrow, by our tests."], "structure": {"cell": {"a": 11.452, "b": 6.45, "c": 7.671, "beta": 118.28}, "sites": [["Ba", "4i", 0.2078, 0, 0.7048], ["Mg", "2a", 0, 0, 0], ["B", "4i", 0.4462, 0, 0.2342], ["S", "4i", 0.272, 0, 0.1652], ["S", "8j", 0.0383, 0.2572, 0.2775]], "relaxed_in": "r²SCAN", "starting_structure": "a calculated one from the Alexandria database", "slab": {"atoms": 44, "thickness_A": 20.2, "surface_cell": {"a": 6.45, "b": 7.67, "gamma": 90.0}}}, "values": {"surface_energy_J_per_m2": 0.47, "ionisation_energy_eV": 4.67, "electron_affinity_eV": 2.51, "ionisation_energy_hse06_eV": 5.08, "electron_affinity_hse06_eV": 2.35, "gap_at_face_eV": 1.91, "filled_surface_states_above_valence_top_eV": 0.25, "tensile_surface_stress_averaged_over_directions_N_per_m": 0.9, "outer_atoms_move_out_from_slab_middle_A": {"S": 0.1}}, "ground_state": {"method": "r²SCAN", "program": "dft", "energy_above_hull_meV_per_atom": 38, "magnetic_order": "none"}, "run_times": {"this_property": ["The learned potential PET-OMat, first guess at the structure, which DFT may not use (11 atoms): 9 s on 4 vCPUs (AMD EPYC).", "The learned potential PET-OMat, screening and relaxations of candidate slabs, 3 runs (at most 128 atoms): from 65 s (1 face) to 6.0 min (12 faces) on 16 vCPUs (AMD EPYC), summing to 8.9 min.", "r²SCAN relaxation in a fixed cell, 8 runs (9 k-points, cell with vacuum): from 9 s (22 atoms, 5 steps) to 23 s (44 atoms, 6 steps) on 16 vCPUs, summing to 2.0 min.", "r²SCAN single point, 10 runs: from 8 s (11 atoms, 4×4×4 k-mesh) to 46 s (22 atoms, 16 k-points, cell with vacuum) on 4 vCPUs, summing to 3.5 min.", "r²SCAN single point, 5 runs (cell with vacuum): from 10 s (33 atoms, 12 k-points) to 16 s (33 atoms, 16 k-points) on 16 vCPUs (AMD EPYC), summing to 68 s.", "r²SCAN single point with band energies, 4 runs (cell with vacuum): from 20 s to 60 s (both of those: 33 atoms, 16 k-points, bands at 13 k-points) on 16 vCPUs, summing to 2.2 min.", "r²SCAN single point with band energies, 2 runs (11 atoms, bands at 1 k-point): 7 s (30 k-points) and 8 s (36 k-points) on 4 vCPUs (Intel Xeon).", "HSE06 single point with band energies (11 atoms, 36 k-points, bands at 3 k-points): 10 s on 16 vCPUs (AMD EPYC).", "HSE06 single point, 4 runs (4 k-points, cell with vacuum): from 14 s (22 atoms) to 32 s (33 atoms) on 16 vCPUs (AMD EPYC), summing to 81 s.", "Together these used 4.5 vCPU-hours.", "These runs were for 4 cuts of its faces together."]}}